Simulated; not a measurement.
{"formula": "CePd2Sn2", "space_group": "P2_1/m", "property": "magnetic moments under pressure", "method": {"name": "r²SCAN, from cells of slightly less and more volume with the shape and atoms relaxed, at 0 K", "program": "dft", "known_error": "In our tests of r²SCAN on three strongly magnetic metals, the net moment's fall with pressure was within 12% of the measured one in two of them, but three times too small in YFe₂, and in 29 crystals whose d ln m/d ln V was 1 or more, another meta-GGA found no magnetic order in half, and typically differed by a factor of two in the rest."}, "notes": ["The values leave out spin–orbit coupling.", "The remaining notes are on the crystal's structure and ground state.", "r²SCAN leaves the 4f electron of trivalent Ce at the Fermi level, which can make an insulator a metal. A partly filled 4f shell has several states in r²SCAN, and a calculation can end in one that is up to 0.1 eV per atom above the lowest.", "r²SCAN can give a metal moments that are too large, or that the real one lacks, and can choose the wrong order."], "caution": "Some of these results are doubtful; see the notes after them.", "values": {"log_moment_slope_with_log_volume": 0.48, "hydrostatic_bulk_modulus_GPa": 97.7}, "structure": {"cell": {"a": 4.64, "b": 4.617, "c": 10.503, "beta": 91.29}, "sites": [["Ce", "2e", 0.239, 0.25, 0.2446], ["Pd", "2e", 0.2558, 0.25, 0.6289], ["Pd", "2e", 0.7889, 0.25, 0.001], ["Sn", "2e", 0.2798, 0.25, 0.8767], ["Sn", "2e", 0.7499, 0.25, 0.5004]], "relaxed_in": "r²SCAN", "starting_structure": "a calculated one from the Materials Project"}, "ground_state": {"method": "r²SCAN", "program": "dft", "energy_above_hull_meV_per_atom": 0, "magnetic_order": "antiferromagnetic", "kind_of_order_is_decided_in_this_method": false}, "notes_on_the_results": {"notes": ["With 2% less and more volume (steps of 0.02 in ln V), and the shape and atoms relaxed, in the same magnetic order, the pressure changes by +2.05 and −1.86 GPa, which is a bulk modulus of 97.7 GPa. Each 1% of volume changes a by 0.39%, b by 0.37% and c by 0.24%, and the angles too.", "The integral of the spin density's size, which is 0.24 μB per atom, changes by −0.97% when squeezed and by +0.94% when stretched, so d ln m/d ln V is 0.48.", "Its elastic constants didn't settle whether the structure is mechanically stable, and these results are for it with its symmetry kept.", "The remaining notes are on the crystal's structure and ground state.", "The crystal's relaxation began in space group P4/nmm with 10 atoms in the primitive cell, and didn't keep that symmetry.", "The magnetic order is undecided, since the lowest states are too close to rank with confidence."]}, "run_times": {"this_property": ["r²SCAN relaxation in a fixed cell, 9 runs (20 atoms, 192 k-points, spin-polarised): from 2.5 min (2 steps) to 9.6 min (5 steps) on 16 vCPUs (AMD EPYC), summing to 47 min."]}}